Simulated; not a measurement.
{"formula": "In3Ga8Sn", "space_group": "P3m1", "property": "barrier to an atom's migration", "of": {"atom": "Ga", "mechanism": "vacancy", "path": "the easiest"}, "method": {"name": "a search for hops in the learned potential PET-MAD, which gave no path to be calculated in r²SCAN", "program": "UPET 0.3.1 and ASE 3.30", "known_error": "For vacancies in eight pure metals in our tests, plain r²SCAN missed measured barriers by 0.12 eV on average."}, "notes": ["Within one search, any second potential only recalculates the energies, with no atom moved, and its figures aren't given here.", "The values leave out spin–orbit coupling.", "The remaining notes are on the crystal's structure and ground state.", "r²SCAN puts grey tin, the reference for Sn, about 0.1 eV per atom too far below white tin, the metal (against the real difference in Mehl et al., arXiv:2010.07168). So a metal's formation energy can be about 0.1 eV too high for each Sn atom, as our fit to measured intermetallics also finds, with a wide scatter. That changes its energy above the hull only where elemental Sn is a competing phase."], "structure": {"cell": {"a": 5.727, "c": 8.887}, "sites": [["In", "1a", 0, 0, 0], ["In", "1a", 0, 0, 0.3646], ["In", "1b", "1/3", "2/3", 0.484], ["Ga", "1c", "2/3", "1/3", 0.4297], ["Ga", "1c", "2/3", "1/3", 0.9273], ["Ga", "3d", 0.4944, 0.5056, 0.1748], ["Ga", "3d", 0.8392, 0.1608, 0.6791], ["Sn", "1b", "1/3", "2/3", 0.8448]], "relaxed_in": "r²SCAN", "starting_structure": "a calculated one from the Alexandria database"}, "values": {"barrier_eV": null}, "ground_state": {"method": "r²SCAN", "program": "dft", "energy_above_hull_meV_per_atom": 141, "magnetic_order": "none"}, "notes_on_the_results": {"notes": ["No barrier is given, since the perfect crystal is unstable in the learned potential PET-MAD: relaxed from small random shifts, its atoms end up to 2.0 Å from their sites, and its energy falls by 45 meV per atom, which is too far for the search to follow hops between those sites. That rests on structures that the potential relaxed and DFT didn't."]}, "run_times": {"this_property": ["The learned potential PET-MAD, relaxations and nudged elastic bands for a vacancy's hops, unfinished (71 atoms): 1.8 min on 16 vCPUs (AMD EPYC)."]}}